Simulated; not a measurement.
{"formula": "CsCdCl3", "space_group": "P6_3/mmc", "property": "electronic permittivity and Born charges", "method": {"name": "HSE06 perturbation theory, with the ions held, on the structure from r²SCAN+rVV10", "program": "dft", "known_error": "In our tests of HSE06 on 19 crystals without moments, the electronic permittivity was typically 2% from the measured one, and at worst 35% too low."}, "notes": ["The indices and the reflectance, at normal incidence, hold well below the gap and above the vibrations, and the polarisability is by Clausius and Mossotti's relation. A single permittivity is a mean over directions, and the single index and the reflectance follow from the mean electronic permittivity. The principal indices are listed lowest first, and the birefringence is their spread.", "Tensors have x along a and y in the plane of a and b, and a Born tensor is that of the atom at its site's listed position, with a row for each direction of the field. An element's sites are numbered in the structure's order.", "The structure's stability wasn't tested in HSE06.", "The remaining notes are on the crystal's structure and ground state.", "The gap of a halide in r²SCAN+rVV10 is typically 25 to 35% too narrow, by our tests."], "caution": "Some of these results are doubtful; see the notes after them.", "structure": {"cell": {"a": 7.378, "c": 18.387}, "sites": [["Cs", "2b", 0, 0, 0.25], ["Cs", "4f", "1/3", "2/3", 0.0858], ["Cd", "2a", 0, 0, 0], ["Cd", "4f", "1/3", "2/3", 0.6613], ["Cl", "6h", 0.5039, 0.0078, 0.25], ["Cl", "12k", 0.1659, 0.3318, 0.582]], "relaxed_in": "r²SCAN+rVV10", "starting_structure": "a measured one from the Crystallography Open Database"}, "values": {"electronic_permittivity": 3.02, "refractive_index": 1.74, "principal_refractive_indices": [1.734, 1.734, 1.749], "birefringence": 0.015, "reflectance_below_the_gap": 0.073, "electronic_polarisability_Å3_per_formula_unit": 13.9, "electronic_permittivity_tensor": [[3.01, 0, 0], [0, 3.01, 0], [0, 0, 3.06]], "born_charges_e": [{"site": "Cs1", "mean": 1.33, "tensor": [[1.34, 0, 0], [0, 1.34, 0], [0, 0, 1.31]]}, {"site": "Cs2", "mean": 1.36, "tensor": [[1.37, 0, 0], [0, 1.37, 0], [0, 0, 1.32]]}, {"site": "Cd1", "mean": 2.73, "tensor": [[2.75, 0, 0], [0, 2.75, 0], [0, 0, 2.68]]}, {"site": "Cd2", "mean": 2.48, "tensor": [[2.36, 0, 0], [0, 2.36, 0], [0, 0, 2.72]]}, {"site": "Cl1", "mean": -1.23, "tensor": [[-0.93, 0, 0], [0, -1.36, 0], [0, 0, -1.41]]}, {"site": "Cl2", "mean": -1.34, "tensor": [[-0.91, 0, 0], [0, -1.8, -0.63], [0, -0.58, -1.3]]}]}, "measured": ["The measured refractive index is 1.75, for light polarised along c, on a powder (Swanson et al., NBS Monograph 25, Section 5, 1967).", "The measured refractive index is 1.737, for light polarised in the basal plane, on a powder (Swanson et al., NBS Monograph 25, Section 5, 1967).", "An index that is measured with visible or near-infrared light lies above its long-wavelength limit, and the more so the nearer the light is to the gap."], "ground_state": {"method": "r²SCAN+rVV10", "program": "dft", "energy_above_hull_meV_per_atom": 0, "magnetic_order": "none"}, "notes_on_the_results": {"notes": ["Those differ slightly, which adds to the error of any difference between the runs, and can by itself fail a check.", "The field's k-mesh was a little too coarse. So HSE06's response is corrected by two thirds of the change that r²SCAN shows from that mesh to a converged one, since HSE06's electronic permittivity changed by about that share in our tests. Uncorrected, the mean electronic permittivity is 3.00."]}, "run_times": {"this_property": ["HSE06 single point (30 atoms, 4 k-points): 13 s on 16 vCPUs (AMD EPYC).", "HSE06 DFPT permittivity and Born charges with their ground state (30 atoms, 4 k-points): 9.7 min on 32 vCPUs (Intel Xeon).", "r²SCAN DFPT permittivity and Born charges with their ground state (30 atoms, 4 k-points): 2.2 min on 16 vCPUs (Intel Xeon).", "r²SCAN DFPT permittivity and Born charges with their ground state (30 atoms, 18 k-points, further k-points of its own for the field's response): 65 s on 16 vCPUs (Intel Xeon).", "Together these used 6.1 vCPU-hours."]}}